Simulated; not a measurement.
{"formula": "Ca2MgRu2", "space_group": "Immm", "property": "relaxed structure and formation energy", "method": {"name": "r²SCAN", "program": "dft", "known_error": "On alloys and other crystals with few anions or none in our tests, it missed measured formation enthalpies by 0.05 eV per atom and volumes by 1.5% on average. Its competing phases and elements may have used any of our builds. Put on one zero, their energies agreed within 0.13 meV per atom in nine of ten, but about one magnetic run in fifty ended in another state."}, "notes": ["A learned potential took the relaxation's first steps, and DFT finished it. No distortion of lower symmetry was looked for, except any that an order of spins or orbitals brings, so the crystal may be unstable against one.", "The hull is built from a list of measured and predicted phases of these elements, in the same method. Most of those were relaxed by a learned potential and then loosely by DFT, which in a few left the potential's cell as it was.", "In our tests the cohesive energies of 22 transition metals missed by 0.4 eV per atom on average, and a compound carries its elements' errors in proportion.", "The states at the Fermi level are averaged over about 0.1 eV.", "The formation energy is relative to fcc Ca, hcp Mg and hcp Ru.", "Our list of phases has no other structure of this formula, so none was compared."], "values": {"formation_energy_eV_per_atom": 0.022, "energy_above_hull_meV_per_atom": 68, "cohesive_energy_eV_per_atom": 3.67, "band_gap_eV": 0.0, "states_at_fermi_level_per_eV_per_atom": 0.32, "unenhanced_sommerfeld_coefficient_mJ_per_K2_per_mol_of_atoms": 0.75, "density_g_per_cm3": 4.66, "volume_Å3_per_atom": 21.84, "magnetic_order": "none", "dimensions_of_bonding": 3, "is_polar": false, "nearest_neighbours_Å": {"Ru–Ru": 2.39, "Mg–Ru": 2.67, "Ca–Ru": 3.09}, "neighbours": {"Ca": "6 Ru (2 at 3.09 and 4 at 3.24 Å), 4 Mg (2 at 3.11 and 2 at 3.66 Å) and 4 Ca at 3.54 Å", "Mg": "4 Ru at 2.67 Å and 8 Ca (4 at 3.11 and 4 at 3.66 Å)", "Ru": "2 Ru at 2.39 and 2.56 Å, 2 Mg at 2.67 Å and 6 Ca (2 at 3.09 and 4 at 3.24 Å)"}, "lowest_mixture_of_other_formulas": [{"formula": "Ca", "share_of_atoms": 0.4}, {"formula": "Mg3Ru2", "space_group": "P4_132", "share_of_atoms": 0.333, "formation_energy_eV_per_atom": -0.138, "structure_is_from": "the Materials Project"}, {"formula": "Ru", "share_of_atoms": 0.267}], "energy_above_that_mixture_meV_per_atom": 68}, "structure": {"cell": {"a": 4.689, "b": 4.959, "c": 9.393}, "sites": [["Ca", "4i", 0, 0, 0.2994], ["Mg", "2b", 0, 0.5, 0.5], ["Ru", "4g", 0, 0.2585, 0]], "relaxed_in": "r²SCAN", "before_relaxation": {"source": "a calculated one from the Alexandria database", "space_group": "Immm", "cell": {"a": 4.693, "b": 5.068, "c": 9.309}, "sites": [["Ca", "4i", 0, 0, 0.2998], ["Mg", "2b", 0, 0.5, 0.5], ["Ru", "4g", 0, 0.2586, 0]]}}, "notes_on_the_results": {"notes": ["No lower state came from starting with parallel spins."]}, "run_times": {"relaxation_and_ground_state": ["The learned potential PET-MAD, first guess at the structure, which DFT may not use (5 atoms): 15 s on 4 vCPUs (AMD EPYC).", "r²SCAN single point, 5 runs (5 atoms): from 7 s (300 k-points, light settings) to 15 s (864 k-points) on 4 vCPUs (Intel Xeon), summing to 55 s.", "r²SCAN relaxation (5 atoms, 360 k-points, 5 steps): 15 s on 4 vCPUs (Intel Xeon).", "r²SCAN single point with band energies (5 atoms, 432 k-points, bands at 326 k-points): 25 s on 4 vCPUs (Intel Xeon).", "Together these used 7.3 vCPU-minutes."]}}